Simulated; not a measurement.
{"material": "amorphous SiO₂/largely crystalline HfO₂ with an oxide layer of 75% Ga and 25% Al", "family": "dipole layers between amorphous silica and largely crystalline hafnia", "design": {"dopant": "Al", "codopant": "Ga", "share": 75}, "added_cations_1e14_per_cm2": {"Al": 1.81, "Ga": 5.44}, "method": "Learned potentials made this structure. NEP89 quenched the two films, and PET-MAD relaxed them, and then, with every mass set to 25 u, melted the middle of the stack at 5000 K, held it at 3200 K for 4.5 ps, cooled it to 1400 K in 9 ps and then to 100 K, and relaxed it. r²SCAN at 500 eV (PAW, Γ point, dipole correction) then relaxed it for up to 12 steps, towards 0.12 eV/Å. Atoms tagged 0 stayed where the potentials put them, and those tagged 2 moved as one body. The undoped stacks' and crystalline oxides' values were calculated beforehand in the DFT code, with the same PAW files. A threshold shift is the vacuum step of a blank, which is the same stack with a layer of HfO₂, less this stack's.", "check_against_measurements": "This method missed its check: for six elements, differences between mean shifts were 0.32 V off, where 0.25 was allowed and predicting no change gives 0.44. That supports a large change's direction, and not its size. The other quantities are unchecked. Measured with Al alone, in other stacks: +40 mV for each 10¹⁴/cm² (Suarez-Segovia et al., IEEE Electron Device Letters), and +0.12 V for 0.56 nm of its oxide (Zheng et al., IEEE Transactions on Electron Devices, 2022). No measured shift was compared for Ga.", "limits": "There is no silicon channel, gate metal or fixed charge, and the layer was put at the interface by hand. The potentials have no explicit long-range electrostatics. PET-MAD's energies favour large dipoles more than r²SCAN's do, so it probably exaggerates differences between layers. The slab's free faces can set its gap. The melt's height is fixed by an assumed volume for each oxide, which the added thickness mostly repeats.", "note": "This is one small glass. Its step scatters from glass to glass by 0.6 to 1.2 V, depending on the layer, so only the mean of many is a prediction. A state's shares are as the DFT code divides it among the atoms, and another division would give other shares.", "zero_of_the_shifts": "The blank only adds HfO₂ to HfO₂, which should shift nothing, yet its vacuum step lies 0.26 ± 0.05 V from that of the stack with no layer, for an unknown cause. So the zero of these shifts is unsure by about that much, and those from the blank were mostly more negative than the measured ones.", "threshold_shift_of_all_cells_V": {"mean": 0.098, "standard_error": 0.073, "cells": 128, "mean_from_the_stack_with_no_layer": 0.363}, "r2SCAN": {"vacuum_step_hafnia_less_silica_eV": -0.635, "slab_gap_eV": 3.376, "highest_filled_state_shares": {"Si": 0.0, "O": 0.95, "Hf": 0.05, "Ga": 0.0, "Al": 0.0}, "lowest_empty_state_shares": {"Si": 0.07, "O": 0.57, "Hf": 0.02, "Ga": 0.34, "Al": 0.01}, "threshold_shift_V": -0.891, "largest_force_left_eV_per_angstrom": 0.076, "dopants": {"Al": {"effective_coordination_number": 4.41, "oxygen_bond_angstrom": 1.809, "share_of_its_oxygens_on_Si": 0.33, "share_of_its_oxygens_on_Hf": 0.67}, "Ga": {"effective_coordination_number": 4.13, "oxygen_bond_angstrom": 1.877, "share_of_its_oxygens_on_Si": 0.61, "share_of_its_oxygens_on_Hf": 0.22}}, "Si_O_Si_bridges": 42, "oxygens_on_one_Si": 12, "O_O_bonds": 0}, "structure_from_the_learned_potentials": {"cell_angstrom": [10.5, 10.5, 29.0], "elements": "Si Si O O Si O Si O Si Si O O O O O O Si O O Si O O Si O O O O O Si O O O O Si O O Si Si O O Si O Si Si O O Si Si O O O O O O Si O O O O O O O Si O O Si O Si Si O O Si O O O Hf Hf O Hf Hf O Hf Hf O O O O O O Hf O O O O O O O O O Hf Hf O O O Hf Hf O O O Hf O O O O Hf O Hf O O Hf Hf O Hf Hf Hf Hf O O O O O Hf O Hf O O O O O Hf O O O Hf Ga Al Ga Ga Al O Ga O O O O O O O O Ga O O O Ga", "tags": "10101111000111100010000110110000000110011110001110101001110001100001000111221222111212212211122122212112111212222121112212112121112222112121112211111111111111111111", "positions_angstrom": [[10.275, 2.712, 12.405], [3.743, 7.962, 6.439], [0.273, 9.35, 12.625], [6.683, 7.696, 8.334], [9.133, 5.141, 13.613], [1.191, 7.86, 9.756], [6.325, 9.477, 12.399], [2.709, 5.63, 9.486], [7.82, 4.75, 7.492], [2.595, 2.684, 7.768], [5.491, 1.182, 6.605], [4.235, 2.75, 12.874], [5.471, 5.211, 12.872], [5.418, 0.186, 13.192], [6.162, 9.835, 10.796], [7.615, 5.301, 9.01], [2.109, 6.927, 8.748], [10.08, 1.79, 8.605], [6.354, 6.596, 10.803], [6.416, 6.373, 9.218], [4.412, 10.348, 8.567], [3.906, 3.559, 8.088], [4.159, 0.345, 7.031], [7.847, 9.433, 13.02], [5.813, 7.956, 12.818], [9.396, 4.462, 7.328], [4.331, 1.069, 10.915], [2.78, 0.465, 13.025], [6.806, 7.455, 6.722], [1.114, 6.364, 7.616], [6.284, 1.548, 9.102], [2.072, 2.208, 9.204], [2.573, 7.153, 5.587], [4.028, 4.717, 9.208], [5.128, 5.672, 8.556], [0.189, 3.089, 10.866], [10.066, 8.224, 9.87], [6.64, 1.864, 7.536], [7.368, 5.939, 6.466], [2.886, 5.089, 12.936], [0.082, 0.13, 16.291], [1.003, 2.708, 13.44], [10.263, 0.002, 11.556], [9.496, 8.738, 6.794], [3.752, 9.564, 6.139], [1.523, 3.654, 7.095], [4.172, 1.146, 12.519], [0.648, 1.944, 9.821], [4.352, 4.206, 10.723], [0.493, 5.216, 5.399], [7.894, 6.185, 13.105], [6.892, 3.44, 7.259], [9.102, 3.782, 12.763], [9.544, 8.254, 8.355], [1.056, 6.641, 6.024], [9.417, 7.303, 11.028], [9.525, 9.701, 10.386], [0.996, 0.649, 10.747], [3.296, 7.754, 8.003], [2.926, 1.389, 6.878], [8.011, 1.134, 7.139], [9.183, 0.189, 15.554], [4.183, 4.32, 12.345], [10.473, 7.84, 5.842], [5.292, 7.533, 6.106], [9.605, 1.288, 7.111], [10.063, 10.273, 6.729], [5.328, 0.415, 9.816], [0.107, 3.94, 6.391], [7.954, 8.522, 6.252], [10.096, 2.412, 6.002], [6.385, 6.461, 12.407], [2.807, 4.117, 17.992], [8.42, 9.304, 19.655], [1.873, 4.074, 21.784], [8.593, 0.573, 23.166], [6.953, 2.547, 18.154], [4.591, 7.579, 21.591], [3.346, 0.576, 23.176], [6.007, 2.325, 22.065], [5.524, 7.507, 17.989], [6.845, 9.269, 18.186], [1.683, 2.363, 18.214], [9.844, 4.078, 21.58], [0.474, 2.34, 19.869], [9.843, 0.576, 21.584], [4.642, 2.329, 23.542], [5.701, 9.351, 19.9], [4.592, 0.579, 21.588], [0.76, 5.826, 22.066], [9.539, 1.228, 12.324], [8.024, 7.594, 17.88], [8.446, 2.412, 19.705], [9.841, 7.577, 21.581], [1.872, 7.577, 21.786], [0.637, 9.205, 16.892], [9.89, 2.328, 23.54], [7.45, 9.326, 23.59], [7.45, 5.821, 23.595], [5.378, 0.723, 15.811], [6.007, 9.326, 22.068], [5.161, 0.23, 17.732], [5.611, 4.243, 17.99], [2.2, 2.326, 23.601], [9.517, 7.589, 19.387], [9.398, 0.619, 19.438], [2.565, 7.681, 18.103], [2.201, 9.326, 23.6], [0.448, 9.302, 19.698], [3.345, 7.576, 23.177], [7.122, 0.575, 21.774], [4.592, 4.083, 21.59], [1.872, 0.576, 21.787], [3.151, 9.323, 19.847], [0.759, 2.325, 22.069], [5.696, 2.28, 19.797], [6.887, 5.893, 18.375], [5.718, 5.85, 19.997], [9.891, 9.322, 23.54], [8.596, 7.572, 23.167], [9.499, 4.139, 19.495], [7.449, 2.323, 23.589], [4.168, 0.539, 19.489], [4.224, 7.604, 19.51], [0.758, 9.325, 22.069], [1.728, 5.824, 18.338], [7.122, 4.076, 21.775], [1.288, 5.805, 15.71], [9.204, 4.782, 15.176], [3.185, 2.322, 19.665], [7.119, 7.573, 21.782], [3.345, 4.075, 23.176], [9.891, 5.823, 23.537], [8.595, 4.073, 23.165], [0.492, 5.82, 19.948], [0.014, 6.892, 17.706], [4.642, 5.826, 23.552], [6.507, 2.172, 16.215], [2.199, 5.826, 23.596], [4.283, 4.076, 19.471], [6.635, 9.51, 15.896], [8.406, 5.894, 19.791], [4.644, 9.328, 23.546], [6.005, 5.823, 22.073], [1.75, 9.618, 13.759], [1.833, 9.3, 18.528], [0.214, 4.237, 16.037], [1.772, 6.113, 13.898], [2.049, 1.912, 14.677], [7.788, 0.613, 18.128], [8.153, 9.371, 14.904], [9.433, 7.985, 14.727], [10.481, 1.06, 17.637], [8.104, 4.216, 17.944], [1.859, 7.928, 14.411], [10.476, 6.061, 13.201], [2.462, 0.458, 18.122], [3.204, 5.84, 19.772], [0.281, 4.148, 17.904], [9.567, 7.768, 12.8], [1.35, 2.796, 16.052], [3.686, 1.512, 15.243], [1.208, 0.349, 15.078], [0.334, 7.55, 15.984]]}, "structure_after_r2SCAN": {"cell_angstrom": [10.5, 10.5, 29.0], "elements": "Si Si O O Si O Si O Si Si O O O O O O Si O O Si O O Si O O O O O Si O O O O Si O O Si Si O O Si O Si Si O O Si Si O O O O O O Si O O O O O O O Si O O Si O Si Si O O Si O O O Hf Hf O Hf Hf O Hf Hf O O O O O O Hf O O O O O O O O O Hf Hf O O O Hf Hf O O O Hf O O O O Hf O Hf O O Hf Hf O Hf Hf Hf Hf O O O O O Hf O Hf O O O O O Hf O O O Hf Ga Al Ga Ga Al O Ga O O O O O O O O Ga O O O Ga", "tags": "10101111000111100010000110110000000110011110001110101001110001100001000111221222111212212211122122212112111212222121112212112121112222112121112211111111111111111111", "positions_angstrom": [[10.129, 2.793, 12.267], [3.743, 7.962, 6.439], [0.135, 9.416, 12.576], [6.683, 7.696, 8.334], [8.996, 5.2, 13.466], [1.189, 7.868, 9.748], [6.206, 9.497, 12.349], [2.706, 5.629, 9.477], [7.82, 4.75, 7.492], [2.595, 2.684, 7.768], [5.491, 1.182, 6.605], [4.086, 2.792, 12.816], [5.359, 5.252, 12.864], [5.342, 0.241, 13.137], [6.068, 9.829, 10.753], [7.615, 5.301, 9.01], [2.109, 6.927, 8.748], [10.08, 1.79, 8.605], [6.28, 6.629, 10.784], [6.416, 6.373, 9.218], [4.412, 10.348, 8.567], [3.906, 3.559, 8.088], [4.159, 0.345, 7.031], [7.743, 9.429, 12.899], [5.657, 7.996, 12.78], [9.396, 4.462, 7.328], [4.321, 1.16, 10.868], [2.712, 0.373, 12.812], [6.806, 7.455, 6.722], [1.114, 6.364, 7.616], [6.284, 1.548, 9.102], [2.072, 2.208, 9.204], [2.573, 7.153, 5.587], [4.028, 4.717, 9.208], [5.128, 5.672, 8.556], [0.119, 3.172, 10.757], [10.064, 8.246, 9.858], [6.64, 1.864, 7.536], [7.368, 5.939, 6.466], [2.775, 5.156, 12.837], [-0.119, 0.279, 16.076], [0.869, 2.792, 13.283], [10.156, 0.062, 11.502], [9.496, 8.738, 6.794], [3.752, 9.564, 6.139], [1.523, 3.654, 7.095], [4.066, 1.182, 12.464], [0.636, 1.984, 9.806], [4.347, 4.215, 10.709], [0.493, 5.216, 5.399], [7.77, 6.26, 13.026], [6.892, 3.44, 7.259], [8.952, 3.865, 12.582], [9.544, 8.254, 8.355], [1.056, 6.641, 6.024], [9.36, 7.335, 10.978], [9.492, 9.734, 10.31], [0.932, 0.709, 10.76], [3.296, 7.754, 8.003], [2.926, 1.389, 6.878], [8.011, 1.134, 7.139], [9.008, 0.304, 15.294], [4.086, 4.36, 12.314], [10.473, 7.84, 5.842], [5.292, 7.533, 6.106], [9.605, 1.288, 7.111], [10.063, 10.273, 6.729], [5.297, 0.448, 9.806], [0.107, 3.94, 6.391], [7.954, 8.522, 6.252], [10.096, 2.412, 6.002], [6.252, 6.506, 12.384], [2.572, 4.26, 17.754], [8.156, 9.458, 19.404], [1.589, 4.239, 21.514], [8.309, 0.738, 22.896], [6.706, 2.714, 17.881], [4.308, 7.744, 21.32], [3.062, 0.74, 22.905], [5.723, 2.49, 21.795], [5.275, 7.671, 17.723], [6.606, 9.422, 17.949], [1.444, 2.507, 18.026], [9.56, 4.242, 21.31], [0.191, 2.483, 19.633], [9.559, 0.741, 21.314], [4.358, 2.494, 23.272], [5.431, 9.515, 19.638], [4.308, 0.744, 21.318], [0.476, 5.99, 21.796], [9.391, 1.311, 12.183], [7.79, 7.755, 17.603], [8.168, 2.579, 19.436], [9.557, 7.741, 21.31], [1.588, 7.742, 21.515], [0.43, 9.363, 16.688], [9.606, 2.493, 23.27], [7.166, 9.491, 23.319], [7.166, 5.986, 23.324], [5.228, 0.827, 15.558], [5.723, 9.49, 21.798], [4.935, 0.382, 17.469], [5.365, 4.401, 17.713], [1.916, 2.49, 23.331], [9.262, 7.748, 19.13], [9.128, 0.783, 19.189], [2.317, 7.838, 17.832], [1.917, 9.491, 23.33], [0.19, 9.463, 19.438], [3.061, 7.74, 22.907], [6.838, 0.74, 21.504], [4.308, 4.248, 21.32], [1.588, 0.74, 21.517], [2.892, 9.477, 19.594], [0.476, 2.49, 21.799], [5.433, 2.439, 19.515], [6.637, 6.055, 18.1], [5.452, 6.008, 19.714], [9.608, 9.486, 23.27], [8.312, 7.737, 22.896], [9.22, 4.309, 19.246], [7.165, 2.488, 23.319], [3.92, 0.694, 19.227], [3.969, 7.765, 19.242], [0.475, 9.49, 21.798], [1.492, 5.968, 18.096], [6.838, 4.24, 21.505], [1.132, 5.864, 15.593], [9.014, 4.8, 15.011], [2.932, 2.478, 19.445], [6.835, 7.738, 21.512], [3.061, 4.24, 22.906], [9.607, 5.988, 23.267], [8.311, 4.238, 22.895], [0.219, 5.978, 19.688], [-0.224, 7.032, 17.47], [4.358, 5.991, 23.282], [6.293, 2.323, 15.935], [1.915, 5.991, 23.326], [4.042, 4.234, 19.205], [6.453, 9.603, 15.698], [8.13, 6.063, 19.523], [4.36, 9.493, 23.276], [5.721, 5.988, 21.803], [1.64, 9.682, 13.672], [1.589, 9.458, 18.288], [0.023, 4.322, 15.865], [1.642, 6.154, 13.807], [1.876, 2.03, 14.543], [7.551, 0.769, 17.858], [8.003, 9.417, 14.792], [9.263, 8.036, 14.619], [10.238, 1.221, 17.401], [7.862, 4.38, 17.669], [1.681, 7.982, 14.32], [10.351, 6.11, 13.114], [2.229, 0.613, 17.872], [2.95, 6.003, 19.516], [0.049, 4.273, 17.704], [9.427, 7.842, 12.73], [1.181, 2.909, 15.882], [3.51, 1.553, 14.987], [1.034, 0.475, 14.886], [0.213, 7.683, 15.804]]}, "run_times": ["melt and quench of 2 cells with the learned potential PET-MAD, 64 runs (164 atoms): 2,758 to 4,999 s each on 4 vCPUs (AMD EPYC, Intel Xeon).", "r²SCAN relaxation, 128 runs (164 atoms): 114 to 558 s each on 16 vCPUs (AMD EPYC, Intel Xeon).", "HSE06 single point, 4 runs (164 atoms): 427 to 525 s each on 16 vCPUs (AMD EPYC)."]}